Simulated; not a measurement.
{"step": "MoO(Cp)* → MoO* + (Cp)*", "abbreviations": {"Cp": "cyclopentadienyl, C5H5"}, "face": "Mo(111)", "about": "Part of a network of reactions for the thermal atomic layer deposition of Mo on itself. The slab was cut from the crystal at rev-vdW-DF2's lattice (a = 3.149 Å), and is 9.7 Å thick, with its lowest 50% of atoms held. In rev-vdW-DF2 its surface energy is 8% above that of the lowest face that was tried, (110). In rev-vdW-DF2's tests of this slab with Cl, CO and an adatom, a finer k-mesh than the energies' moved an energy of adsorption by up to 0.03 eV (1.5%), a wider cell (where the site was the same) by 0.010 eV (0.6%), and more held layers by 0.06 eV (3.7%), where the percentages are of those energies' mean size.", "method": "Plane-wave PAW DFT in our DFT code. rev-vdW-DF2 made the structures and vibrations, from starts that learned potentials proposed, and r²SCAN+rVV10, optB88-vdW and RPBE are single points on those structures. optB88-vdW is close kin to rev-vdW-DF2, so their agreement shows little, and RPBE has no dispersion, so it binds large fragments too weakly. A star marks what is adsorbed. Each fragment is alone in its cell on a clean face, where a film that grows is crowded and rough. Energies are electronic, with no zero-point energy unless they say so. The slab is Mo84, with its lowest 42 atoms held, in a cell of 1.20 nm² by 25 Å, with a dipole correction. Its k-mesh is 2×2 shifted for structures and 3×3 shifted for energies, which are extrapolated from a Gaussian smearing of 0.2 eV. Each energy had a search for lower electronic states. rev-vdW-DF2's also tested for a magnet, and the other methods have spin only where it found one. Wavenumbers are with the slab held still, so by the reduced mass the stretch of a bond to one of its atoms is too low, by up to about half where that atom is much the lighter. Reactants and products are each at their lowest found, and apart, from runs that aren't among those timed here. Atoms count as bonded within 1.22 times the sum of their covalent radii plus 0.1 Å, and hollows of different stacking aren't told apart.", "search": "The learned potential PET-MAD began 32 scans, and refined the lowest, which it also tried at 24 other places. Another learned potential climbed from 32 copies of the lowest tops. DFT tried 1 of the lowest paths, and a lower one may exist. Moves between sites and conformers are taken to be faster than the step. One calculator jumped between all these structures, which is the likely cause of any warning on its trajectory's energy.", "known_errors": ["Against 15 barriers of small molecules on Ru, Rh, Ir and NiAl, derived from measurements (three are those of functionals that match molecular beams, one of them RPBE), the mean absolute error was 0.41 eV (46% of the mean size) in rev-vdW-DF2, 0.50 (55%) in r²SCAN+rVV10, 0.35 (39%) in optB88-vdW and 0.16 (18%) in RPBE. On average rev-vdW-DF2 put the 7 from the gas 0.56 eV (77%) too low, the 5 splittings on the surface 0.29 eV (31%) too low and the 3 recombinations 0.28 eV (22%) too high. In rev-vdW-DF2, 29 differences between them of over 0.2 eV (0.87 on average) were 58% off, and 86% had the right sign. So rev-vdW-DF2 missed our pass mark (0.2 eV and 25%, with differences under 50% off and 85% right in sign). RPBE met it. Trends between faces are barely tested. No measured case had a halogen, a precursor or a large ligand, or was on Mo or a silicide.", "In all 26 whole reactions that were checked against tabulated enthalpies (of metal halides, carbonyls and RuO₄), all four methods put the way from the gaseous precursor to the film too far uphill, by a mean 1.6 to 1.9 eV a molecule (47% to 57% of the mean size). Their spread doesn't show this error, and how it's shared among the steps is unknown.", "A random 162 steps were searched again on PET-MAD alone, about three times as hard and from another seed. In rev-vdW-DF2 its top was over 0.1 eV lower (about 14% of a typical barrier) in 24, and that much higher in 11. Only 10 of the lower ones were converged saddles that lead to the products, and those were at most 0.5 eV lower.", "As a test of the program alone, VASP made r²SCAN+rVV10 single points on the same structures for 1099 steps of smaller fragments without spin. Its barriers differed from our DFT code's by a mean 0.004 eV (0.6% of their mean size), and by at most 0.03."], "outcome": "The top is a saddle that was converged on DFT's forces, with a negative curvature along its mode. DFT relaxations from its two sides gave the structures before and after it. Those could stop at 0.05 eV/Å, so either may be a shelf and no true minimum.", "top_above_the_reactants_eV": {"rev-vdW-DF2": 0.56, "r²SCAN+rVV10": 0.56, "optB88-vdW": 0.5, "RPBE": 0.51, "range": "0.06 eV, 11% of their mean size (0.06 eV without RPBE)"}, "reaction_energy_eV": {"rev-vdW-DF2": 0.03, "r²SCAN+rVV10": 0.06, "optB88-vdW": -0.08, "RPBE": -0.23, "range": "0.29 eV, of values near zero (0.14 eV without RPBE)", "signs": "differ"}, "rates": {"about": "By transition-state theory, at kT/h over the highest in free energy of the top and the two sides, with no tunnelling, diffusion or count of equivalent paths. Where two fragments meet, a constant is per site, and is to be multiplied by both coverages. The adsorbate's atoms vibrate harmonically on a rigid slab, with imaginary modes and those under 50 cm⁻¹ raised to that, which understates the entropy of what is loosely bound.", "°C": [200, 300, 400], "forward": {"rev-vdW-DF2_zero_point_change_to_the_top_eV": -0.01, "rev-vdW-DF2_prefactor_over_the_top_at_300_°C_per_s": "1.1e+13", "log10_rate_constant_per_s": {"rev-vdW-DF2": [7.1, 8.2, 8.9], "r²SCAN+rVV10": [7.1, 8.1, 8.9], "optB88-vdW": [7.7, 8.7, 9.4], "RPBE": [7.6, 8.6, 9.3], "range": [0.6, 0.6, 0.5], "range_without_RPBE": [0.6, 0.6, 0.5]}}, "backward": {"rev-vdW-DF2_zero_point_change_to_the_top_eV": -0.1, "rev-vdW-DF2_prefactor_over_the_top_at_300_°C_per_s": "1.7e+12", "log10_rate_constant_per_s": {"rev-vdW-DF2": [7.7, 8.5, 9.1], "r²SCAN+rVV10": [7.9, 8.7, 9.3], "optB88-vdW": [7.1, 8.0, 8.7], "RPBE": [5.4, 6.6, 7.5], "range": [2.5, 2.1, 1.8], "range_without_RPBE": [0.8, 0.7, 0.6]}}}, "in_rev-vdW-DF2": {"apart": {"MoO(Cp)*": "Mo to 7 Mo; C to 2 Mo (×2); H to 1 Mo; C to 1 Mo (×2); O to 1 Mo", "MoO*": "Mo to 7 Mo; O to 1 Mo", "(Cp)*": "C to 1 Mo (×5)"}, "along_the_path": {"before": {"eV_against_the_top_on_the_structures_mesh": -0.51, "parting_Mo1–C8_Å": 2.52, "bonded": "Mo to 7 Mo; C to 1 Mo (×5); O to 1 Mo"}, "top": {"eV_against_the_top_on_the_structures_mesh": 0.0, "parting_Mo1–C8_Å": 3.08, "bonded": "Mo to 7 Mo; C to 2 Mo (×2); H to 1 Mo; C to 1 Mo (×3); O to 1 Mo"}, "after": {"eV_against_the_top_on_the_structures_mesh": -0.27, "parting_Mo1–C8_Å": 3.52, "bonded": "Mo to 7 Mo; C to 2 Mo (×2); H to 1 Mo; C to 1 Mo (×3); O to 1 Mo"}}, "at_the_top": {"bonds_to_the_slab_Å": {"Mo1–Mo(s)": [2.48, 2.64, 2.69, 2.71, 3.04, 3.08, 3.09], "C2–Mo(s)": [2.54, 2.58], "C4–Mo(s)": [2.47, 2.63], "H5–Mo(s)": [2.17], "C6–Mo(s)": [2.37], "C8–Mo(s)": [2.31], "C10–Mo(s)": [2.35], "O12–Mo(s)": [1.94]}, "own_bonds_Å": {"C2–C4": 1.46, "C4–C6": 1.47, "C6–C8": 1.43, "C2–C10": 1.45, "C8–C10": 1.43, "Mo1–O12": 1.95}, "bader_charge_e": -1.28, "bader_charges_e": {"Mo1": 0.44, "C2": -0.2, "C4": -0.23, "C6": -0.13, "C8": -0.15, "C10": -0.13, "O12": -1.02}, "work_function_eV": {"clean": 4.27, "with_it": 4.09}, "d_band_centre_of_the_bonded_atoms_when_clean_eV": -0.17, "largest_move_of_a_slab_atom_Å": 0.27, "wavenumbers_cm-1": "101i 61 116 128 145 169 195 199 259 316 361 524 544 609 683 731 739 764 792 849 858 888 973 1005 1017 1041 1153 1230 1293 1352 1354 2595 2846 3077 3115 3148", "structure_Å": "Mo1 0.00 0.00 0.93; C2 -0.91 4.56 1.73; H3 -0.61 5.61 1.91; C4 -2.30 4.13 1.59; H5 -3.15 4.80 1.89; C6 -2.32 2.74 2.05; H7 -3.23 2.16 2.18; C8 -1.04 2.39 2.57; H9 -0.81 1.50 3.16; C10 -0.14 3.47 2.28; H11 0.90 3.54 2.58; O12 -1.13 -1.25 1.90; Mo(s) 0.01 0.00 -1.56; Mo(s) 0.88 -2.48 -0.68; Mo(s) 1.77 1.97 -0.67; Mo(s) -2.52 0.47 -0.71; Mo(s) 2.53 -0.48 0.07; Mo(s) -1.67 -1.97 0.19; Mo(s) -0.78 2.43 0.27; Mo(s) -1.65 4.85 -0.69; Mo(s) -4.21 5.29 0.06"}}, "run_times": ["a search for a fragment's poses with the learned potential PET-MAD (96 atoms): 555 s on 16 vCPUs (AMD EPYC).", "a search for a step's saddles with the learned potential PET-MAD (96 atoms): 1,229 s on 16 vCPUs (AMD EPYC).", "rev-vdW-DF2 search for a saddle and its ends in our DFT code, with the learned potential PET-MAD choosing the steps (96 atoms): 623 s on 16 vCPUs (AMD EPYC).", "rev-vdW-DF2 relaxation of a slab in our DFT code (84 atoms): 71 s on 16 vCPUs (Intel Xeon).", "rev-vdW-DF2 single point on a slab in our DFT code, with a search for lower electronic states, 3 runs (84 to 96 atoms): 55 to 929 s each on 16 vCPUs (AMD EPYC, Intel Xeon).", "r²SCAN+rVV10 single point on a slab in our DFT code, with a search for lower electronic states, 2 runs (84 to 96 atoms): 183 to 351 s each on 16 vCPUs (AMD EPYC, Intel Xeon).", "optB88-vdW single point on a slab in our DFT code, with a search for lower electronic states, 2 runs (84 to 96 atoms): 81 to 439 s each on 16 vCPUs (Intel Xeon).", "RPBE single point on a slab in our DFT code, with a search for lower electronic states, 2 runs (84 to 96 atoms): 88 to 168 s each on 16 vCPUs (Intel Xeon).", "searches for saddles and their ends with a learned potential, and not DFT (96 atoms): 28 s on one shared H100.", "rev-vdW-DF2 force constants of an adsorbate by finite differences in our DFT code, 2 runs (96 atoms): 964 to 1,914 s each on 16 vCPUs (AMD EPYC, Intel Xeon)."]}